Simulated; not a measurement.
{"series": "cyclo[CH2CH2CH2CH2CH2CH2CH2CH]*, on the clean faces of conductors", "what_changes": "the face", "about": "These values are gathered from the members' own records, and the series may have further members that aren't given here. A pair of members is compared in the methods that have both. The methods disagree on it if two put it in opposite orders, each by more than any stated margin, and it's otherwise too close to tell if one is within that margin. Signs are counted likewise. A percentage is null where the mean size is within the margin. Agreement between methods doesn't show that they're right.", "quantities": [{"quantity": "the energy of 8 CH4(g) → cyclo[CH2CH2CH2CH2CH2CH2CH2CH]* + 8.5 H2(g), in eV", "methods_and_checks": ["Plane-wave PAW DFT. rev-vdW-DF2 made the structures and vibrations, from starts that learned potentials proposed, and r²SCAN+rVV10, optB88-vdW and RPBE are single points on those structures. optB88-vdW is close kin to rev-vdW-DF2, so their agreement shows little, and RPBE has no dispersion, so it binds large fragments too weakly. A star marks what is adsorbed. Each fragment is alone in its cell on a clean face, where a film that grows is crowded and rough. Energies are electronic, with no zero-point energy unless they say so. Against 9 binding energies of H, O and small molecules on Ru, Rh and Ir, derived from measurements, the mean absolute error was 0.33 eV (29% of the mean size) in rev-vdW-DF2, 0.49 (43%) in r²SCAN+rVV10, 0.33 (29%) in optB88-vdW and 0.29 (25%) in RPBE. In rev-vdW-DF2, all of them were too strong. RPBE's error is mostly that of NH₃ and two alkanes, which it binds too weakly or not at all. In rev-vdW-DF2, 7 differences between them of over 0.2 eV (0.61 on average) were 25% off, and 100% had the right sign. So rev-vdW-DF2 missed our pass mark (0.2 eV and 25%, with differences under 50% off and 85% right in sign). Trends between faces are barely tested. No measured case had a halogen, a precursor or a large ligand, or was on Mo or a compound."], "members": [{"member": "Cu(111)", "rev-vdW-DF2": 6.09, "r²SCAN+rVV10": 6.62, "optB88-vdW": 5.97, "RPBE": 8.6}, {"member": "Ir(100)", "rev-vdW-DF2": 4.92, "r²SCAN+rVV10": 5.43, "optB88-vdW": 4.87, "RPBE": 7.48}, {"member": "Ir(111)", "rev-vdW-DF2": 5.1, "r²SCAN+rVV10": 5.6, "optB88-vdW": 5.04, "RPBE": 7.83}, {"member": "Ir(211)", "rev-vdW-DF2": 4.58, "r²SCAN+rVV10": 4.97, "optB88-vdW": 4.56, "RPBE": 7.33}, {"member": "IrAl(110)", "rev-vdW-DF2": 5.4, "r²SCAN+rVV10": 6.04, "optB88-vdW": 5.37, "RPBE": 7.93}, {"member": "IrSi(011)", "rev-vdW-DF2": 4.8, "r²SCAN+rVV10": 5.36, "optB88-vdW": 4.73, "RPBE": 7.21}, {"member": "Pt(111)", "rev-vdW-DF2": 5.02, "r²SCAN+rVV10": 5.51, "optB88-vdW": 4.92, "RPBE": 7.66}, {"member": "PtSi(011)", "rev-vdW-DF2": 4.54, "r²SCAN+rVV10": 5.06, "optB88-vdW": 4.44, "RPBE": 6.84}, {"member": "Rh(100)", "rev-vdW-DF2": 5.09, "r²SCAN+rVV10": 5.55, "optB88-vdW": 5.03, "RPBE": 7.86}, {"member": "Rh(111)", "rev-vdW-DF2": 5.22, "r²SCAN+rVV10": 5.66, "optB88-vdW": 5.16, "RPBE": 8.24}, {"member": "Rh(211)", "rev-vdW-DF2": 4.87, "r²SCAN+rVV10": 5.34, "optB88-vdW": 4.78, "RPBE": 7.67}, {"member": "Ru(0001)", "rev-vdW-DF2": 5.08, "r²SCAN+rVV10": 5.53, "optB88-vdW": 5.09, "RPBE": 8.18}, {"member": "η₂-CuAl(001)", "rev-vdW-DF2": 5.11, "r²SCAN+rVV10": 5.88, "optB88-vdW": 4.95, "RPBE": 7.42}], "agreement": {"margin": 0.05, "all methods but RPBE": {"on_each_member's_sign": {"agree": 13, "disagree": 0}, "on_each_pair's_order": {"agree": 64, "disagree": 5, "too_close_to_tell": 9}}, "all methods": {"on_each_member's_sign": {"agree": 13, "disagree": 0}, "on_each_pair's_order": {"agree": 58, "disagree": 13, "too_close_to_tell": 7}}, "r²SCAN+rVV10 against rev-vdW-DF2": {"on_each_member's_sign": {"agree": 13, "disagree": 0}, "on_each_pair's_order": {"agree": 66, "disagree": 1, "too_close_to_tell": 11}, "mean_difference": 0.518, "mean_absolute_difference_as_percent_of_the_mean_size": 10.2, "mean_absolute_difference_in_changes_between_members_as_percent_of_their_mean_size": 25.0}, "optB88-vdW against rev-vdW-DF2": {"on_each_member's_sign": {"agree": 13, "disagree": 0}, "on_each_pair's_order": {"agree": 67, "disagree": 0, "too_close_to_tell": 11}, "mean_difference": -0.07, "mean_absolute_difference_as_percent_of_the_mean_size": 1.4, "mean_absolute_difference_in_changes_between_members_as_percent_of_their_mean_size": 12.4}, "RPBE against rev-vdW-DF2": {"on_each_member's_sign": {"agree": 13, "disagree": 0}, "on_each_pair's_order": {"agree": 63, "disagree": 6, "too_close_to_tell": 9}, "mean_difference": 2.65, "mean_absolute_difference_as_percent_of_the_mean_size": 52.3, "mean_absolute_difference_in_changes_between_members_as_percent_of_their_mean_size": 69.6}}}]}